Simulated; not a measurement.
{"formula": "BiIn3S4", "space_group": "Cc", "property": "point defect", "of": {"defect": "Ni on Bi's site"}, "method": {"name": "r²SCAN+rVV10 supercell at one k-point, searched from several starting structures in PBEsol, corrected for its size, and set against HSE06's band edges", "program": "VASP 6.6.1, with our DFT code for the band edges and the permittivity, and pydefect 0.10.1 for the correction", "known_error": "Twenty-nine levels of Ti to Cu, nearly all in tetrahedral semiconductors, were 0.2 eV from measured ones on average, but both in gaps of over 3.5 eV were 0.8 too high; formation energies were 0.5 eV off for Schottky and Frenkel pairs, nearly all in halides, and a like calculation of neutral oxygen vacancies was 0.8 eV off."}, "notes": ["Charges from +3 to −3 were calculated, in a supercell of 48 atoms whose images lie 10.4 Å apart. There, at one mean-value k-point, away from Γ, VASP relaxed 33 defect structures with PBEsol, and then, with r²SCAN+rVV10, the best at each charge that the defect held. A relaxation stops, often at its first step in the second functional, once it is predicted to gain under 4 meV more in the first or 8 meV in the second, and that gain is counted. One that runs out of steps may have up to 50 meV left. The size correction (after Kumagai and Oba) uses a static permittivity of 15 to 21 by axis.", "The remaining notes are on the crystal's structure and ground state.", "With spin–orbit coupling a gap in r²SCAN+rVV10 is usually too narrow, so it needn't be nearer the real one than the gap without."], "caution": "Some of these results are doubtful; see the notes after them.", "values": {"host_band_gap_eV": 1.2, "stable_charges": [3, 2, 1, 0], "transition_levels": [{"charges": "+3/+2", "above_valence_band_eV": 0.16, "below_conduction_band_eV": 1.05}, {"charges": "+2/+1", "above_valence_band_eV": 0.35, "below_conduction_band_eV": 0.85}, {"charges": "+1/0", "above_valence_band_eV": 1.19, "below_conduction_band_eV": 0.01, "kind": "shallow donor"}], "formation_energy_with_fermi_level_at_valence_band_top_eV": {"+3": -0.48, "+2": -0.33, "+1": 0.03, "0": 1.22}, "formation_energy_with_fermi_level_in_mid_gap_eV": 0.63, "growth_for_these_energies": {"favours_the_defect": "most", "chemical_potentials_from_elements_at_0_K_eV": {"Ni": -0.23, "Bi": -0.02}, "in_equilibrium_with": ["the phases into which the crystal would decompose, in its place", "solid BiInS (structure by analogy)", "solid InS from the Materials Project", "solid Ni₃In₂S₂ from the Materials Project"]}, "unpaired_electrons": {"+3": 0, "+2": 1, "+1": 0}, "capture_of_a_carrier": {"charge_before": 2, "captures": "electron", "zero_phonon_line_eV": 0.85, "relaxation_energy_eV": 0.35, "mean_phonon_energy_meV": 21, "huang_rhys_factor": 16.9, "classical_barrier_to_nonradiative_capture_eV": 0.17, "emission_peak_if_radiative_eV": 0.49, "emission_width_at_300_K_eV": 0.33}}, "structure": {"cell": {"a": 13.401, "b": 7.148, "c": 8.696, "beta": 102.54}, "sites": [["Bi", "4a", 0, 0.0901, 0], ["In", "4a", 0.0297, 0.3911, 0.7802], ["In", "4a", 0.278, 0.0822, 0.6333], ["In", "4a", 0.3022, 0.3843, 0.287], ["S", "4a", 0.1734, 0.3974, 0.6315], ["S", "4a", 0.1995, 0.0974, 0.3321], ["S", "4a", 0.3701, 0.2204, 0.0705], ["S", "4a", 0.453, 0.2276, 0.7365]], "relaxed_in": "r²SCAN+rVV10", "starting_structure": "a calculated one from the Alexandria database"}, "ground_state": {"method": "r²SCAN+rVV10", "program": "our DFT code", "energy_above_hull_meV_per_atom": 118, "magnetic_order": "none"}, "notes_on_the_results": {"notes": ["Aligned by the mean electrostatic potential, HSE06's valence-band top lies 0.22 eV below r²SCAN+rVV10's, and its conduction-band bottom 0.09 eV above r²SCAN+rVV10's, whose gap is 0.89 eV with the supercell's settings. These values leave out spin–orbit coupling, which narrows the ground state's gap by 0.13 eV. Unless it is said below, a deep level stays put while those edges move, so its depth changes by that edge's shift.", "The level (+1/0) is shallow: no deeper state of its electron was found by a search that began in PBEsol, and a hydrogen-like model with a calculated band mass of 0.25 free-electron masses binds it by roughly 0.011 eV.", "At a charge of +1, it has 3 S at 2.16 to 2.36 Å and 2 In at 2.50 to 2.80 Å, where Bi had 1 S at 2.62 Å and 2 In at 2.89 to 2.96 Å, and lies 1.1 Å off the site, and 2 S atoms have moved 1.2 to 1.5 Å towards the defect's site. At a charge of +2, with one unpaired electron and 78% of the atoms' spin on one Ni, it has 3 S at 2.19 to 2.36 Å and 2 In at 2.60 to 2.88 Å, where Bi had 1 S at 2.62 Å and 2 In at 2.89 to 2.96 Å, and lies 0.8 Å off the site, and 2 S atoms have moved 1.3 to 1.4 Å towards the defect's site. At a charge of +3, it has 4 S at 2.20 to 2.40 Å and 1 In at 2.47 Å, where Bi had 1 S at 2.62 Å and 2 In at 2.89 to 2.96 Å (of which 1 In is now 4.06 Å away), and lies 1.3 Å off the site, and one S atom has moved 1.7 Å towards the defect's site.", "These energies put the crystal 118 meV per atom above its competing phases of other formulas, so it is taken as level with them, which narrows the chemical potentials' range or fixes them.", "At a charge of +2 the defect can capture an electron from the conduction-band bottom, which frees 0.85 eV. The atoms then move, by 4.2 amu^½ Å in mass-weighted distance, and give 0.35 eV to phonons, so the emission peaks at 0.49 eV. Of that relaxation, 0.09 eV is the correction for the cell's size, mostly for the ions' polarisation beyond it. The motion and its forces are only those within the cell. By the forces that set off that motion, the phonons' mean energy is 21 meV, and so the Huang–Rhys factor is 17. That makes the band 0.20 eV wide at half its height in the cold, and 0.33 eV at 300 K. The two states' parabolas cross 0.17 eV up, which is the classical barrier to capture without light. Any error in HSE06's gap passes into these energies. Stiff modes rule the phonons' mean energy, so the Huang–Rhys factor is a lower bound. This isn't the light of a transition within Ni's own d or f shells, which wasn't calculated. In our tests in GaN, this method's emission peaks were 0.15 to 0.9 eV too low.", "At a charge of +3, −2 and −3 at least one starting structure didn't settle, or rearranged the whole cell, and is left out. Where Ni has a partly filled d or f shell, its levels are less sure, since r²SCAN misplaces such a shell. That near the valence-band top, and at so high a charge, (+3/+2) may not lie in the gap at all, given the error of the correction for the cell's size.", "With the Fermi level at the valence-band top, the formation energy is 2.65 eV at a charge of −1, 4.22 eV at −2 and 6.09 eV at −3. By these runs those charges are never stable, and in a larger cell the defect may not keep them.", "With the Fermi level less than 0.16 eV above the valence-band top its energy is below zero, so it would form until it had pushed the Fermi level back. No growth is in equilibrium with so unstable a crystal. Its own atoms' chemical potentials are on average 0.12 eV higher than those that are used, and one element's may be many times that, which would shift the formation energies, but not the levels.", "The level (+3/+2) lies inside r²SCAN's own valence band, and would leave the gap if it moved with that edge to HSE06's. By this method, the last hole at a charge of +3 is bound hardly more deeply, if at all, than one that traps itself in the perfect crystal, which gains perhaps 0.17 eV with its self-interaction avoided. So it may belong or pass to the host, and that charge may not be stable. The charge +2 is stable by only 0.10 eV, which is within this method's error, so it may not be stable at all. Only the nearest neighbours are listed, so longer bonds may be left out.", "The remaining notes are on the crystal's structure and ground state.", "Spin–orbit coupling narrows the gap in r²SCAN+rVV10 little, if at all. In our tests on such compounds of Pb, Bi or Po, that gap was typically 20 to 30% narrower than HSE06's, which may itself be too wide."]}, "run_times": {"this_property": ["Our DFT code, r²SCAN single point, 2 runs (16 atoms): 21 s (30 k-points) and 37 s (120 k-points) on 4 vCPUs (Intel Xeon).", "Our DFT code, r²SCAN single point with band energies, 3 runs (16 atoms): from 15 s (48 k-points, bands at 4 k-points) to 47 s (72 k-points, bands at 22 k-points) on 4 vCPUs, summing to 1.8 min.", "Our DFT code, HSE06 single point with band energies (16 atoms, 36 k-points, bands at 1 k-point): 1.9 min on 16 vCPUs (AMD EPYC).", "Our DFT code, r²SCAN DFPT Γ-point phonons, permittivity and Born charges with their ground state (16 atoms, 72 k-points, 180-point k-mesh for the density and further k-points of its own for the field's response): 5.4 min on 16 vCPUs (Intel Xeon).", "pydefect, finite-size charge corrections, 39 runs: 2 to 4 s each on 4 vCPUs, summing to 90 s.", "Its runs, timed or not, include those on the perfect crystal, and any on an element, but not those behind its hull of competing phases."]}}